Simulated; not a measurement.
{"material": "Sc₂Pt on Si(001)", "family": "metallic compounds on silicon and germanium", "design": {"semiconductor": "Si", "face": "(001)", "contact": "Sc2Pt"}, "name": "Sc₂Pt on Si(001)", "semiconductor": "Si", "semiconductor_face": "(001)", "contact": "Sc2Pt", "contact_structure": "relaxed from COD 2106085", "contact_space_group": "Pnma", "spin": "none, so any magnetic order is left out", "terminating_element": null, "segregated_element": null, "method": "Periodic cells of alternating semiconductor and contact, each with two interfaces and its own orientation of the contact, which takes the strain. The learned potential PET-MAD chose each cell's endings and arrangement. Our DFT code then relaxed all but the semiconductor's middle in r²SCAN (PAW, 480 eV). A barrier joins r²SCAN's Fermi level to the bulk's HSE06 band edges through the electrostatic potential in that middle, with spin–orbit coupling in the valence edge. It and the interface energy are means of the cell's two interfaces. The interface energy is against the bulk semiconductor and the strained contact, whose strain energy is the learned potential's, at the chemical potentials given, and against the pure element for any added atoms. A relaxation has settled once its forces are under 0.12 eV/Å and the next step promises under 0.03 eV, or once they are under 0.35 eV/Å and two steps have gained under 0.03 eV.", "check_against_measurements": {"summary": "This method failed its comparison with measurements on such contacts. Against published barriers of 12 compound contacts on Si and Ge, half of them sputtered nitrides and most with one reading, it was 0.30 eV off (root mean square). The difference between two contacts was 0.36 eV off, which is worse than the 0.26 eV of predicting none, and had the right sign in only 7 of 18 pairs that differ by 0.2 eV or more. Three of the nitrides, including the worst miss, had an amorphous layer at the interface, which the calculation lacks, but it fails without them too. SiGe and interface energies are unchecked. So these values are this method's, and aren't known to be a real contact's.", "properties": {}}, "notes": ["every interface is clean and at 0 K; the search lets the outer 3 to 4 Å of each crystal mix, which for a reactive metal can take up most or all of the contact, as that may be only 11 Å thick", "the search is short and can miss the lowest arrangement, and the barriers have no image lowering or band bending", "the k-mesh is shifted to leave out the zone's centre, so states at a band's very edge aren't sampled; a negative barrier means that the Fermi level lies in the band, and its size is rough", "VASP supplied the band edges' small steps from the k-mesh to the true extrema, and the spin–orbit shift"], "caution": "Some of these results are doubtful; see the notes after them.", "electron_barrier_eV": 0.1, "hole_barrier_eV": 1.02, "hse06_band_gap_eV": 1.12, "interface_energy_J_per_m2": 0.06, "values_are": "means over the cells", "cells_without_a_result": 0, "barrier_standard_error_eV": 0.1, "barrier_standard_error_is": "from the 0.14 eV by which such a contact's cells usually scatter", "chemical_potentials_against_the_elements_eV": {"Si": 0.0, "Sc": -0.81, "Pt": -1.61}, "cells": [{"contact_face": "(100)", "contact_strains_percent": [4.6, -4.3], "area_angstrom2": 74.0, "formula": "Pt20Sc41Si85", "electron_barrier_eV": 0.06, "hole_barrier_eV": 1.06, "interface_energy_J_per_m2": -0.02, "k_mesh": [4, 4, 1], "largest_force_eV_per_angstrom": 0.09, "relaxation_settled": true, "thickest_mixed_layer_angstrom": 2.5, "contact_atoms": 61, "contact_atoms_over_3.6_angstrom_from_the_semiconductors": 31, "structure_from_the_learned_potential": {"lattice_angstrom": [[3.846, 7.693, 0.0], [-7.693, 3.846, 0.0], [2.654, -0.202, 38.767]], "species": ["Sc", "Sc", "Pt", "Pt", "Si", "Pt", "Pt", "Sc", "Sc", "Sc", "Sc", "Sc", "Si", "Si", "Si", "Si", "Si", "Si", "Si", "Si", "Si", "Si", "Si", "Si", "Si", "Si", "Si", "Si", "Si", "Si", "Si", "Si", "Si", "Si", "Si", "Si", "Si", "Si", "Si", "Si", "Si", "Si", "Si", "Si", "Si", "Si", "Si", "Si", "Si", "Si", "Si", "Si", "Si", "Si", "Si", "Si", "Si", "Si", "Si", "Si", "Si", "Si", "Si", "Si", "Si", "Si", "Si", "Si", "Si", "Si", "Si", "Si", "Si", "Si", "Si", "Si", "Si", "Si", "Si", "Si", "Si", "Si", "Si", "Si", "Si", "Si", "Si", "Si", "Si", "Si", "Si", "Si", "Sc", "Sc", "Sc", "Si", "Si", "Sc", "Si", "Si", "Pt", "Pt", "Pt", "Pt", "Sc", "Sc", "Sc", "Sc", "Sc", "Sc", "Sc", "Sc", "Pt", "Pt", "Pt", "Pt", "Sc", "Sc", "Sc", "Sc", "Sc", "Sc", "Sc", "Sc", "Pt", "Pt", "Pt", "Pt", "Sc", "Sc", "Sc", "Sc", "Sc", "Sc", "Sc", "Sc", "Pt", "Pt", "Pt", "Pt", "Sc", "Sc", "Sc", "Sc", "Sc", "Sc"], "cartesian_positions_angstrom": [[-0.977, 2.633, -13.076], [-4.837, 4.969, -13.133], [-7.52, 4.066, -12.368], [0.15, 5.569, -12.444], [-4.994, 9.767, -13.007], [-3.66, 2.352, -12.493], [-3.81, 7.549, -12.453], [-1.399, 7.739, -11.286], [1.622, 3.896, -10.95], [1.755, 7.641, -10.85], [-1.983, 4.0, -10.712], [-5.564, 3.774, -10.547], [-3.876, 5.978, -10.506], [-0.057, 1.85, -10.408], [-3.744, 9.523, -10.685], [-3.736, 1.929, -10.086], [-0.018, 5.8, -10.002], [-5.767, 5.84, -8.879], [-2.063, 5.898, -8.822], [-1.96, 9.499, -8.842], [2.096, 5.741, -8.856], [-1.803, 1.897, -8.761], [-5.77, 3.835, -7.543], [-1.94, 3.891, -7.508], [1.971, 7.652, -7.459], [-5.774, 7.704, -7.465], [-1.951, 7.706, -7.38], [0.025, 7.684, -6.114], [-3.858, 3.839, -6.148], [-3.876, 7.691, -6.08], [-7.658, 3.847, -6.124], [-0.02, 3.87, -6.133], [0.0, 9.616, -4.76], [-3.846, 5.77, -4.76], [-3.846, 9.616, -4.76], [0.0, 1.923, -4.76], [0.0, 5.77, -4.76], [1.923, 5.77, -3.4], [-1.923, 1.923, -3.4], [-1.923, 5.77, -3.4], [-1.923, 9.616, -3.4], [-5.77, 5.77, -3.4], [1.923, 7.693, -2.04], [-1.923, 3.846, -2.04], [-1.923, 7.693, -2.04], [-5.77, 3.846, -2.04], [-5.77, 7.693, -2.04], [-3.846, 7.693, -0.68], [-7.693, 3.846, -0.68], [0.0, 3.846, -0.68], [0.0, 7.693, -0.68], [-3.846, 3.846, -0.68], [-3.846, 9.616, 0.68], [0.0, 1.923, 0.68], [0.0, 5.77, 0.68], [0.0, 9.616, 0.68], [-3.846, 5.77, 0.68], [-1.923, 5.77, 2.04], [-1.923, 9.616, 2.04], [-5.77, 5.77, 2.04], [1.923, 5.77, 2.04], [-1.923, 1.923, 2.04], [-1.923, 7.693, 3.4], [-5.77, 3.846, 3.4], [-5.77, 7.693, 3.4], [1.923, 7.693, 3.4], [-1.923, 3.846, 3.4], [0.0, 3.846, 4.76], [0.0, 7.693, 4.76], [-3.846, 3.846, 4.76], [-3.846, 7.693, 4.76], [-3.846, 11.539, 4.76], [0.05, 5.754, 6.116], [-0.002, 9.614, 6.125], [-3.815, 5.784, 6.099], [-3.842, 9.6, 6.159], [-0.1, 1.936, 6.105], [-5.819, 5.808, 7.318], [-1.857, 5.703, 7.447], [-1.899, 9.518, 7.506], [-2.0, 1.983, 7.566], [1.937, 5.777, 7.554], [-5.768, 3.898, 8.629], [-1.766, 7.523, 8.878], [1.859, 7.747, 8.901], [1.776, 3.758, 8.838], [-2.053, 3.921, 8.986], [-3.843, 6.969, 9.918], [0.072, 0.34, 9.98], [-4.129, 4.504, 10.173], [-0.137, 3.71, 10.368], [0.109, 7.559, 10.576], [-1.987, 9.612, 10.63], [2.61, 5.661, 10.754], [-6.1, 6.173, 11.892], [0.286, 5.451, 11.997], [-3.463, 7.581, 12.126], [-2.332, 4.51, 12.181], [-7.509, 3.78, 12.238], [0.237, 9.339, 12.249], [-4.922, 3.802, 12.572], [-1.153, 2.086, 12.889], [-1.163, 7.186, 12.985], [2.296, 4.587, 13.375], [1.64, 7.317, 13.71], [-2.494, 9.477, 13.793], [-0.141, 4.221, 14.542], [-3.864, 6.236, 14.549], [-7.039, 4.727, 14.734], [-3.248, 2.651, 14.772], [-1.008, 7.236, 15.676], [-4.902, 9.12, 15.929], [-2.252, 4.736, 16.327], [-6.084, 6.679, 16.289], [1.593, 7.694, 16.446], [-2.213, 9.592, 16.457], [-0.993, 2.442, 17.109], [-4.819, 4.391, 17.059], [0.486, 5.628, 17.996], [-3.195, 7.471, 18.002], [-0.046, 9.218, 18.086], [-3.826, 11.14, 18.093], [-2.309, 4.63, 19.05], [-6.115, 6.62, 19.008], [-1.053, 7.137, 19.713], [-4.9, 9.083, 19.568], [-1.008, 2.381, 19.796], [-4.904, 4.251, 19.742], [1.564, 7.583, 20.29], [-2.291, 9.458, 20.384], [-0.011, 4.507, 21.28], [-3.838, 6.319, 21.294], [-3.26, 2.68, 21.43], [-7.082, 4.631, 21.407], [-0.973, 7.31, 22.481], [-4.878, 9.241, 22.262], [-2.251, 4.809, 22.95], [-5.96, 6.682, 22.989], [1.589, 7.714, 22.961], [-2.323, 9.6, 23.079], [-0.872, 2.613, 23.609], [-4.848, 4.204, 23.709], [0.68, 5.604, 24.756], [-3.487, 7.504, 24.441], [0.335, 9.273, 24.926], [-4.166, 11.35, 24.742]]}, "structure_relaxed_in_r2scan": {"lattice_angstrom": [[3.846, 7.693, 0.0], [-7.693, 3.846, 0.0], [2.589, -0.19, 38.748]], "species": ["Sc", "Sc", "Pt", "Pt", "Si", "Pt", "Pt", "Sc", "Sc", "Sc", "Sc", "Sc", "Si", "Si", "Si", "Si", "Si", "Si", "Si", "Si", "Si", "Si", "Si", "Si", "Si", "Si", "Si", "Si", "Si", "Si", "Si", "Si", "Si", "Si", "Si", "Si", "Si", "Si", "Si", "Si", "Si", "Si", "Si", "Si", "Si", "Si", "Si", "Si", "Si", "Si", "Si", "Si", "Si", "Si", "Si", "Si", "Si", "Si", "Si", "Si", "Si", "Si", "Si", "Si", "Si", "Si", "Si", "Si", "Si", "Si", "Si", "Si", "Si", "Si", "Si", "Si", "Si", "Si", "Si", "Si", "Si", "Si", "Si", "Si", "Si", "Si", "Si", "Si", "Si", "Si", "Si", "Si", "Sc", "Sc", "Sc", "Si", "Si", "Sc", "Si", "Si", "Pt", "Pt", "Pt", "Pt", "Sc", "Sc", "Sc", "Sc", "Sc", "Sc", "Sc", "Sc", "Pt", "Pt", "Pt", "Pt", "Sc", "Sc", "Sc", "Sc", "Sc", "Sc", "Sc", "Sc", "Pt", "Pt", "Pt", "Pt", "Sc", "Sc", "Sc", "Sc", "Sc", "Sc", "Sc", "Sc", "Pt", "Pt", "Pt", "Pt", "Sc", "Sc", "Sc", "Sc", "Sc", "Sc"], "cartesian_positions_angstrom": [[-0.949, 2.701, -13.1], [-4.743, 4.906, -13.076], [-7.471, 4.05, -12.381], [0.162, 5.546, -12.464], [-5.04, 9.758, -12.963], [-3.633, 2.308, -12.483], [-3.8, 7.595, -12.326], [-1.286, 7.715, -11.376], [1.598, 3.903, -10.874], [1.77, 7.656, -10.808], [-2.0, 3.946, -10.65], [-5.546, 3.778, -10.509], [-3.901, 5.946, -10.522], [-0.067, 1.851, -10.458], [-3.717, 9.543, -10.7], [-3.75, 1.895, -10.049], [-0.024, 5.8, -9.984], [-5.811, 5.837, -8.874], [-2.087, 5.908, -8.839], [-1.984, 9.502, -8.836], [2.13, 5.753, -8.854], [-1.779, 1.895, -8.742], [-5.784, 3.843, -7.531], [-1.946, 3.899, -7.513], [1.974, 7.662, -7.456], [-5.775, 7.712, -7.476], [-1.963, 7.701, -7.39], [0.019, 7.683, -6.123], [-3.862, 3.839, -6.152], [-3.881, 7.688, -6.084], [-7.66, 3.847, -6.117], [-0.024, 3.874, -6.142], [0.0, 9.616, -4.76], [-3.846, 5.77, -4.76], [-3.846, 9.616, -4.76], [0.0, 1.923, -4.76], [0.0, 5.77, -4.76], [1.923, 5.77, -3.4], [-1.923, 1.923, -3.4], [-1.923, 5.77, -3.4], [-1.923, 9.616, -3.4], [-5.77, 5.77, -3.4], [1.923, 7.693, -2.04], [-1.923, 3.846, -2.04], [-1.923, 7.693, -2.04], [-5.77, 3.846, -2.04], [-5.77, 7.693, -2.04], [-3.846, 7.693, -0.68], [-7.693, 3.846, -0.68], [0.0, 3.846, -0.68], [0.0, 7.693, -0.68], [-3.846, 3.846, -0.68], [-3.846, 9.616, 0.68], [0.0, 1.923, 0.68], [0.0, 5.77, 0.68], [0.0, 9.616, 0.68], [-3.846, 5.77, 0.68], [-1.923, 5.77, 2.04], [-1.923, 9.616, 2.04], [-5.77, 5.77, 2.04], [1.923, 5.77, 2.04], [-1.923, 1.923, 2.04], [-1.923, 7.693, 3.4], [-5.77, 3.846, 3.4], [-5.77, 7.693, 3.4], [1.923, 7.693, 3.4], [-1.923, 3.846, 3.4], [0.0, 3.846, 4.76], [0.0, 7.693, 4.76], [-3.846, 3.846, 4.76], [-3.846, 7.693, 4.76], [-3.846, 11.539, 4.76], [0.057, 5.752, 6.127], [-0.004, 9.61, 6.12], [-3.809, 5.787, 6.101], [-3.849, 9.599, 6.162], [-0.096, 1.933, 6.112], [-5.805, 5.8, 7.328], [-1.862, 5.685, 7.459], [-1.899, 9.504, 7.492], [-2.005, 1.975, 7.567], [1.943, 5.773, 7.573], [-5.76, 3.88, 8.627], [-1.767, 7.518, 8.874], [1.865, 7.757, 8.919], [1.764, 3.728, 8.864], [-2.073, 3.903, 8.992], [-3.83, 6.95, 9.924], [0.087, 0.418, 9.975], [-4.14, 4.501, 10.191], [-0.179, 3.694, 10.381], [0.132, 7.582, 10.629], [-2.016, 9.59, 10.604], [2.59, 5.674, 10.732], [-6.107, 6.188, 11.858], [0.298, 5.423, 12.002], [-3.468, 7.577, 12.114], [-2.31, 4.591, 12.216], [-7.471, 3.749, 12.206], [0.241, 9.375, 12.213], [-4.919, 3.796, 12.548], [-1.149, 2.096, 12.841], [-1.179, 7.208, 12.956], [2.288, 4.58, 13.378], [1.654, 7.335, 13.696], [-2.533, 9.474, 13.8], [-0.121, 4.288, 14.579], [-3.897, 6.269, 14.58], [-7.06, 4.764, 14.732], [-3.207, 2.647, 14.779], [-1.004, 7.273, 15.68], [-4.89, 9.152, 15.946], [-2.228, 4.792, 16.308], [-6.074, 6.71, 16.282], [1.601, 7.757, 16.408], [-2.202, 9.618, 16.465], [-0.983, 2.482, 17.123], [-4.797, 4.409, 17.056], [0.487, 5.613, 17.988], [-3.209, 7.462, 18.003], [-0.048, 9.178, 18.095], [-3.841, 11.132, 18.095], [-2.329, 4.586, 19.056], [-6.131, 6.589, 18.995], [-1.077, 7.054, 19.734], [-4.922, 9.022, 19.617], [-1.042, 2.319, 19.785], [-4.934, 4.197, 19.721], [1.558, 7.526, 20.29], [-2.321, 9.428, 20.382], [0.011, 4.466, 21.254], [-3.878, 6.303, 21.288], [-3.285, 2.691, 21.439], [-7.076, 4.624, 21.404], [-0.958, 7.34, 22.399], [-4.837, 9.248, 22.304], [-2.222, 4.899, 23.002], [-5.962, 6.7, 22.985], [1.619, 7.806, 22.94], [-2.282, 9.613, 23.09], [-0.898, 2.632, 23.592], [-4.847, 4.244, 23.702], [0.644, 5.683, 24.657], [-3.351, 7.424, 24.424], [0.268, 9.313, 24.928], [-4.155, 11.392, 24.729]]}}, {"contact_face": "(001)", "contact_strains_percent": [3.9, -4.1], "area_angstrom2": 88.8, "formula": "Pt24Sc48Si102", "electron_barrier_eV": 0.13, "hole_barrier_eV": 0.99, "interface_energy_J_per_m2": 0.14, "k_mesh": [4, 2, 1], "largest_force_eV_per_angstrom": 0.041, "relaxation_settled": true, "thickest_mixed_layer_angstrom": 3.4, "contact_atoms": 72, "contact_atoms_over_3.6_angstrom_from_the_semiconductors": 35, "structure_from_the_learned_potential": {"lattice_angstrom": [[7.693, 0.0, 0.0], [0.0, 11.539, 0.0], [0.374, 5.206, 38.484]], "species": ["Sc", "Sc", "Sc", "Pt", "Sc", "Pt", "Pt", "Sc", "Si", "Si", "Si", "Sc", "Pt", "Si", "Si", "Si", "Pt", "Sc", "Sc", "Sc", "Sc", "Si", "Si", "Si", "Si", "Si", "Si", "Sc", "Si", "Si", "Si", "Si", "Si", "Si", "Si", "Si", "Si", "Si", "Si", "Si", "Si", "Si", "Si", "Si", "Si", "Si", "Si", "Si", "Si", "Si", "Si", "Si", "Si", "Si", "Si", "Si", "Si", "Si", "Si", "Si", "Si", "Si", "Si", "Si", "Si", "Si", "Si", "Si", "Si", "Si", "Si", "Si", "Si", "Si", "Si", "Si", "Si", "Si", "Si", "Si", "Si", "Si", "Si", "Si", "Si", "Si", "Si", "Si", "Si", "Si", "Si", "Si", "Si", "Si", "Si", "Si", "Si", "Si", "Si", "Si", "Si", "Si", "Si", "Si", "Si", "Si", "Si", "Si", "Si", "Si", "Si", "Si", "Si", "Si", "Si", "Sc", "Si", "Pt", "Si", "Sc", "Sc", "Sc", "Sc", "Sc", "Pt", "Pt", "Pt", "Sc", "Si", "Sc", "Sc", "Sc", "Pt", "Pt", "Pt", "Sc", "Sc", "Sc", "Sc", "Sc", "Sc", "Pt", "Pt", "Pt", "Sc", "Sc", "Sc", "Sc", "Sc", "Sc", "Pt", "Pt", "Pt", "Sc", "Sc", "Sc", "Sc", "Sc", "Sc", "Pt", "Pt", "Pt", "Sc", "Sc", "Sc", "Sc", "Sc", "Sc", "Pt", "Pt", "Pt", "Sc", "Sc", "Sc"], "cartesian_positions_angstrom": [[4.867, 0.662, -14.884], [7.586, 8.521, -14.751], [2.113, 5.1, -14.678], [4.778, 9.44, -14.293], [0.455, 0.436, -14.27], [7.159, 5.668, -14.034], [2.384, 2.452, -14.011], [5.016, 3.778, -14.2], [5.763, 7.49, -12.957], [0.262, 3.436, -13.208], [3.126, 10.91, -12.897], [2.99, 8.03, -12.686], [6.284, 1.767, -12.874], [0.976, 9.942, -12.643], [4.263, 5.697, -12.561], [3.938, 1.681, -12.306], [0.282, 7.679, -11.936], [5.944, 10.287, -11.963], [1.882, 4.829, -11.494], [1.231, 1.206, -11.463], [5.999, 4.004, -11.0], [6.386, 0.991, -10.61], [3.975, 8.841, -10.199], [0.241, 9.39, -10.273], [3.429, 2.751, -10.215], [3.847, 6.391, -10.159], [7.69, 6.089, -10.174], [3.805, 11.544, -9.779], [5.902, 9.577, -8.941], [2.049, 9.516, -8.84], [1.589, 1.879, -8.926], [5.368, 2.073, -8.858], [5.781, 5.927, -8.826], [1.906, 5.789, -8.799], [1.968, 11.517, -7.517], [5.721, 11.57, -7.547], [1.892, 3.79, -7.528], [5.744, 3.949, -7.502], [1.969, 7.674, -7.406], [5.818, 7.773, -7.41], [3.85, -0.012, -6.109], [3.809, 3.845, -6.142], [3.885, 7.701, -6.087], [-0.005, -0.0, -6.182], [-0.008, 3.852, -6.135], [0.04, 7.696, -6.082], [3.846, 1.923, -4.76], [3.846, 5.77, -4.76], [3.846, 9.616, -4.76], [0.0, 1.923, -4.76], [0.0, 5.77, -4.76], [0.0, 9.616, -4.76], [5.77, 9.616, -3.4], [5.77, 1.923, -3.4], [5.77, 5.77, -3.4], [1.923, 9.616, -3.4], [1.923, 1.923, -3.4], [1.923, 5.77, -3.4], [5.77, 11.539, -2.04], [5.77, 3.846, -2.04], [5.77, 7.693, -2.04], [1.923, 11.539, -2.04], [1.923, 3.846, -2.04], [1.923, 7.693, -2.04], [0.0, 7.693, -0.68], [0.0, 0.0, -0.68], [0.0, 3.846, -0.68], [3.846, 7.693, -0.68], [3.846, 0.0, -0.68], [3.846, 3.846, -0.68], [0.0, 9.616, 0.68], [0.0, 1.923, 0.68], [0.0, 5.77, 0.68], [3.846, 9.616, 0.68], [3.846, 1.923, 0.68], [3.846, 5.77, 0.68], [1.923, 5.77, 2.04], [1.923, 9.616, 2.04], [1.923, 1.923, 2.04], [5.77, 5.77, 2.04], [5.77, 9.616, 2.04], [5.77, 1.923, 2.04], [1.923, 7.693, 3.4], [1.923, 11.539, 3.4], [1.923, 3.846, 3.4], [5.77, 7.693, 3.4], [5.77, 11.539, 3.4], [5.77, 3.846, 3.4], [3.846, 3.846, 4.76], [3.846, 7.693, 4.76], [3.846, 0.0, 4.76], [0.0, 3.846, 4.76], [0.0, 7.693, 4.76], [0.0, 0.0, 4.76], [3.864, 5.747, 6.12], [3.848, 9.624, 6.135], [3.867, 1.935, 6.114], [7.681, 5.779, 6.11], [7.667, 9.589, 6.123], [7.679, 1.939, 6.125], [1.936, 2.025, 7.43], [1.904, 9.58, 7.457], [1.921, 5.687, 7.432], [5.778, 5.73, 7.493], [5.765, 2.039, 7.507], [5.759, 9.547, 7.517], [1.847, 0.082, 8.685], [5.864, 0.016, 8.724], [2.024, 7.572, 8.78], [1.839, 3.858, 8.916], [5.639, 7.601, 8.909], [5.956, 3.935, 8.993], [3.835, 11.389, 10.032], [0.012, 7.612, 10.06], [3.864, 3.973, 10.188], [1.766, 9.624, 10.429], [7.695, 0.192, 10.366], [0.099, 3.498, 10.52], [3.812, 7.593, 10.536], [5.409, 1.882, 10.698], [5.971, 9.667, 10.878], [2.271, 1.826, 11.014], [1.55, 5.648, 11.155], [6.145, 6.694, 12.175], [4.024, 5.231, 12.26], [0.711, 8.28, 12.386], [7.226, 1.484, 12.527], [3.498, 10.546, 12.609], [1.027, 3.31, 12.858], [5.981, 3.749, 13.445], [0.255, 10.738, 13.498], [3.151, 7.493, 13.476], [5.518, 9.048, 13.585], [0.363, 5.451, 13.755], [2.528, 1.29, 13.778], [5.247, 0.738, 14.342], [2.998, 4.14, 14.478], [0.194, 7.92, 14.85], [5.264, 6.19, 15.433], [0.277, 2.062, 15.386], [2.642, 10.09, 15.612], [0.142, 10.848, 16.305], [2.689, 7.033, 16.241], [5.32, 3.226, 16.116], [5.625, 9.426, 16.243], [0.589, 5.338, 16.392], [3.202, 1.653, 16.448], [0.874, 8.556, 17.726], [3.516, 4.741, 17.715], [6.064, 0.918, 17.66], [6.425, 7.006, 17.676], [1.356, 3.104, 17.746], [3.898, 10.886, 17.843], [1.338, 0.206, 18.541], [3.877, 7.995, 18.463], [6.488, 4.016, 18.432], [6.411, 9.839, 19.51], [1.325, 6.016, 19.559], [3.884, 2.125, 19.677], [1.301, 8.968, 20.326], [3.802, 4.966, 20.443], [6.378, 1.198, 20.364], [5.935, 6.54, 20.336], [0.905, 2.762, 20.425], [3.458, 10.521, 20.55], [0.371, 11.212, 21.769], [3.07, 7.369, 21.798], [5.816, 3.535, 21.639], [5.26, 8.829, 21.625], [0.215, 5.119, 21.718], [2.582, 1.184, 22.0], [0.061, 8.094, 22.508], [2.866, 3.811, 22.742], [5.151, 0.557, 22.861]]}, "structure_relaxed_in_r2scan": {"lattice_angstrom": [[7.693, 0.0, 0.0], [0.0, 11.539, 0.0], [0.374, 5.172, 38.565]], "species": ["Sc", "Sc", "Sc", "Pt", "Sc", "Pt", "Pt", "Sc", "Si", "Si", "Si", "Sc", "Pt", "Si", "Si", "Si", "Pt", "Sc", "Sc", "Sc", "Sc", "Si", "Si", "Si", "Si", "Si", "Si", "Sc", "Si", "Si", "Si", "Si", "Si", "Si", "Si", "Si", "Si", "Si", "Si", "Si", "Si", "Si", "Si", "Si", "Si", "Si", "Si", "Si", "Si", "Si", "Si", "Si", "Si", "Si", "Si", "Si", "Si", "Si", "Si", "Si", "Si", "Si", "Si", "Si", "Si", "Si", "Si", "Si", "Si", "Si", "Si", "Si", "Si", "Si", "Si", "Si", "Si", "Si", "Si", "Si", "Si", "Si", "Si", "Si", "Si", "Si", "Si", "Si", "Si", "Si", "Si", "Si", "Si", "Si", "Si", "Si", "Si", "Si", "Si", "Si", "Si", "Si", "Si", "Si", "Si", "Si", "Si", "Si", "Si", "Si", "Si", "Si", "Si", "Si", "Si", "Sc", "Si", "Pt", "Si", "Sc", "Sc", "Sc", "Sc", "Sc", "Pt", "Pt", "Pt", "Sc", "Si", "Sc", "Sc", "Sc", "Pt", "Pt", "Pt", "Sc", "Sc", "Sc", "Sc", "Sc", "Sc", "Pt", "Pt", "Pt", "Sc", "Sc", "Sc", "Sc", "Sc", "Sc", "Pt", "Pt", "Pt", "Sc", "Sc", "Sc", "Sc", "Sc", "Sc", "Pt", "Pt", "Pt", "Sc", "Sc", "Sc", "Sc", "Sc", "Sc", "Pt", "Pt", "Pt", "Sc", "Sc", "Sc"], "cartesian_positions_angstrom": [[4.837, 0.687, -14.939], [7.589, 8.524, -14.792], [2.074, 5.063, -14.705], [4.794, 9.429, -14.343], [0.465, 0.441, -14.341], [7.142, 5.665, -14.041], [2.41, 2.456, -14.047], [5.041, 3.757, -14.159], [5.782, 7.532, -12.962], [0.256, 3.435, -13.214], [3.098, 10.95, -13.046], [2.967, 8.035, -12.788], [6.302, 1.726, -12.857], [0.966, 9.983, -12.672], [4.338, 5.726, -12.496], [3.974, 1.666, -12.326], [0.264, 7.751, -11.899], [5.921, 10.346, -12.052], [1.905, 4.796, -11.514], [1.253, 1.261, -11.528], [6.102, 3.929, -10.991], [6.449, 0.964, -10.568], [3.963, 8.846, -10.238], [0.2, 9.476, -10.269], [3.457, 2.772, -10.264], [3.839, 6.419, -10.159], [7.693, 6.091, -10.214], [3.803, 11.57, -9.764], [5.878, 9.607, -8.942], [2.031, 9.532, -8.847], [1.617, 1.878, -8.977], [5.349, 2.062, -8.865], [5.789, 5.918, -8.836], [1.88, 5.786, -8.815], [1.961, 11.534, -7.5], [5.717, 11.56, -7.511], [1.886, 3.782, -7.555], [5.746, 3.938, -7.507], [1.965, 7.672, -7.43], [5.815, 7.78, -7.434], [3.845, -0.015, -6.093], [3.803, 3.848, -6.151], [3.883, 7.703, -6.096], [-0.004, -0.006, -6.168], [-0.004, 3.848, -6.142], [0.034, 7.696, -6.093], [3.846, 1.923, -4.76], [3.846, 5.77, -4.76], [3.846, 9.616, -4.76], [0.0, 1.923, -4.76], [0.0, 5.77, -4.76], [0.0, 9.616, -4.76], [5.77, 9.616, -3.4], [5.77, 1.923, -3.4], [5.77, 5.77, -3.4], [1.923, 9.616, -3.4], [1.923, 1.923, -3.4], [1.923, 5.77, -3.4], [5.77, 11.539, -2.04], [5.77, 3.846, -2.04], [5.77, 7.693, -2.04], [1.923, 11.539, -2.04], [1.923, 3.846, -2.04], [1.923, 7.693, -2.04], [0.0, 7.693, -0.68], [0.0, 0.0, -0.68], [0.0, 3.846, -0.68], [3.846, 7.693, -0.68], [3.846, 0.0, -0.68], [3.846, 3.846, -0.68], [0.0, 9.616, 0.68], [0.0, 1.923, 0.68], [0.0, 5.77, 0.68], [3.846, 9.616, 0.68], [3.846, 1.923, 0.68], [3.846, 5.77, 0.68], [1.923, 5.77, 2.04], [1.923, 9.616, 2.04], [1.923, 1.923, 2.04], [5.77, 5.77, 2.04], [5.77, 9.616, 2.04], [5.77, 1.923, 2.04], [1.923, 7.693, 3.4], [1.923, 11.539, 3.4], [1.923, 3.846, 3.4], [5.77, 7.693, 3.4], [5.77, 11.539, 3.4], [5.77, 3.846, 3.4], [3.846, 3.846, 4.76], [3.846, 7.693, 4.76], [3.846, 0.0, 4.76], [0.0, 3.846, 4.76], [0.0, 7.693, 4.76], [0.0, 0.0, 4.76], [3.864, 5.75, 6.133], [3.863, 9.627, 6.132], [3.89, 1.94, 6.11], [7.676, 5.791, 6.133], [7.67, 9.593, 6.124], [7.681, 1.938, 6.117], [1.947, 2.051, 7.399], [1.916, 9.618, 7.442], [1.924, 5.7, 7.46], [5.768, 5.769, 7.54], [5.782, 2.071, 7.514], [5.77, 9.564, 7.529], [1.916, 0.126, 8.669], [5.878, 0.041, 8.728], [2.016, 7.612, 8.796], [1.811, 3.844, 8.921], [5.61, 7.644, 8.984], [5.979, 3.969, 9.016], [3.861, 11.402, 10.08], [0.014, 7.59, 10.094], [3.845, 3.954, 10.13], [1.689, 9.702, 10.387], [7.704, 0.248, 10.384], [0.115, 3.528, 10.559], [3.765, 7.763, 10.68], [5.429, 1.93, 10.672], [6.009, 9.745, 10.914], [2.298, 1.782, 11.049], [1.68, 5.688, 11.109], [6.198, 6.67, 12.236], [4.127, 5.103, 12.285], [0.826, 8.268, 12.417], [7.202, 1.486, 12.537], [3.471, 10.368, 12.56], [1.056, 3.272, 12.884], [6.052, 3.739, 13.5], [0.271, 10.734, 13.45], [3.182, 7.369, 13.544], [5.532, 9.017, 13.59], [0.506, 5.462, 13.688], [2.453, 1.155, 13.792], [5.232, 0.646, 14.309], [3.066, 4.074, 14.507], [0.166, 7.906, 14.876], [5.258, 6.136, 15.506], [0.215, 2.017, 15.453], [2.623, 10.039, 15.609], [0.111, 10.803, 16.241], [2.648, 6.942, 16.257], [5.301, 3.18, 16.094], [5.596, 9.39, 16.273], [0.568, 5.268, 16.351], [3.182, 1.584, 16.456], [0.839, 8.548, 17.726], [3.448, 4.644, 17.725], [6.023, 0.874, 17.668], [6.43, 6.99, 17.693], [1.295, 3.018, 17.753], [3.863, 10.844, 17.87], [1.29, 0.159, 18.519], [3.842, 7.944, 18.443], [6.439, 4.007, 18.433], [6.351, 9.813, 19.594], [1.269, 6.019, 19.517], [3.86, 2.05, 19.714], [1.277, 8.966, 20.347], [3.752, 4.918, 20.46], [6.364, 1.168, 20.394], [5.889, 6.511, 20.385], [0.896, 2.737, 20.449], [3.419, 10.491, 20.605], [0.365, 11.194, 21.813], [3.045, 7.318, 21.787], [5.833, 3.536, 21.633], [5.224, 8.801, 21.727], [0.24, 5.136, 21.712], [2.565, 1.137, 22.094], [0.051, 8.063, 22.515], [2.882, 3.764, 22.725], [5.172, 0.507, 22.87]]}}], "notes_on_the_results": {"notes": ["at electron barriers under 0.11 eV the Fermi level is inside r²SCAN's own conduction band, whose electrons may hold the barrier up", "in all of its cells the two crystals have mixed, so the interface isn't abrupt: the barrier there is that of the mixed layer found, and not of the contact's own crystal and face, and the interface energy includes the heat of that reaction, as far as this thin cell and short search let it go"]}, "run_times": ["structure search with the learned potential PET-MAD, 3 runs (110 to 174 atoms): 462 to 1,057 s each on 16 vCPUs (AMD EPYC, Intel Xeon).", "r²SCAN relaxation in our DFT code, 2 runs (146 to 174 atoms): 256 to 267 s each on 16 vCPUs (Intel Xeon).", "r²SCAN single point in our DFT code (146 atoms): 823 s on 16 vCPUs (AMD EPYC).", "r²SCAN single point in our DFT code (174 atoms): 109 s on 16 vCPUs (AMD EPYC)."]}